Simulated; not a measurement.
{"formula": "TlMnZrS3", "space_group": "Cmcm", "property": "orbital make-up of the electronic states", "method": {"name": "r²SCAN, with Löwdin's projections of the states", "program": "our DFT code", "known_error": "In our tests on 61 crystals, our DFT code and VASP agreed within 0.05 eV on a centre and 1 point on a share nine times in ten, but another choice of orbitals often changes a share by 10 to 60% of itself, and typically moves a centre by 0.1 eV, or by 0.3 for an early metal's d and 0.7 for a metal's p."}, "notes": ["Our DFT code projects the states on free atoms' orbitals, made orthogonal by Löwdin's method, and our own script averages over energy, so counts and shares are approximate.", "A shell's centre is the mean energy of the middle 80% of its filled states, over all its element's atoms, and its marks are the means around their 10% and 90% points. Its count includes its share of the bonds, so a formally empty shell has one too.", "Energies are from the Fermi level, and states are counted down to −12 eV, or −17 for Tl 6s, Tl 6p, Zr 4d and S 3p. A shell may have gaps between its marks, so its centre is a mean and needn't be a level. Weight in a distant band can pull a mark far out, and the centre too.", "Densities of states are of both spins, and are converged to about 5%, except beside narrow peaks and in dips. Those at the Fermi level are averaged over about 0.1 eV, so beside a steep edge they take in its tail.", "The rest of the states lies in shells that aren't named, such as most elements' outer s, or in no orbital, as between the atoms. Most metals' empty p shells aren't projected on, so their neighbours' counts and shares take in part of that weight.", "These states are calculated without spin–orbit coupling, which would split Tl 6p.", "The remaining notes are on the crystal's structure and ground state.", "Without a U, r²SCAN can turn an insulating sulfide or selenide with moments into a metal, as r²SCAN did GaV₄S₈ in our tests, though most such metals had no gap in HSE06 either.", "r²SCAN can give a metal moments that are too large, or that the real one lacks, and can choose the wrong order."], "caution": "The crystal's structure or ground state is in some doubt; see the notes after the results.", "structure": {"cell": {"a": 3.79, "b": 14.214, "c": 10.001}, "sites": [["Tl", "4c", 0, 0.2617, 0.25], ["Mn", "4c", 0, 0.5474, 0.25], ["Zr", "4a", 0, 0, 0], ["S", "4c", 0, 0.9447, 0.25], ["S", "8f", 0, 0.3761, 0.5437]], "relaxed_in": "r²SCAN", "starting_structure": "a calculated one from the Alexandria database"}, "values": {"filled_shells": {"Tl 6s": {"electrons_per_atom": 1.9, "centre_eV": -5.86, "lower_mark_eV": -7.5, "upper_mark_eV": -3.2}, "Tl 6p": {"electrons_per_atom": 0.9, "centre_eV": null, "lower_mark_eV": null, "upper_mark_eV": -2.2}, "Mn 3d": {"electrons_per_atom": 5.5, "centre_eV": -3.39, "lower_mark_eV": -5.3, "upper_mark_eV": -1.4}, "Zr 4d": {"electrons_per_atom": 2.8, "centre_eV": null, "lower_mark_eV": null, "upper_mark_eV": -0.5}, "S 3p": {"electrons_per_atom": 4.7, "centre_eV": -4.25, "lower_mark_eV": -6.1, "upper_mark_eV": -2.3}}, "states_at_the_fermi_level_per_eV_per_atom": 0.25, "mean_states_per_eV_per_atom_in_ranges_from_the_fermi_level": {"−1.5 to 0 eV": 0.19, "−0.3 to 0 eV": 0.18, "0 to 0.3 eV": 0.32, "0 to 1.5 eV": 0.54}, "shares_at_the_fermi_level_percent": {"Zr 4d": 55, "Mn 3d": 22, "S 3p": 11, "Tl 6p": 6, "the rest": 6}, "states_at_the_fermi_level_per_eV_per_atom_of_its_element": {"Tl 6s": 0.006, "Tl 6p": 0.083, "Mn 3d": 0.32, "Zr 4d": 0.82, "S 3p": 0.052}}, "ground_state": {"method": "r²SCAN", "program": "our DFT code", "energy_above_hull_meV_per_atom": 47, "magnetic_order": "antiferromagnetic", "kind_of_order_is_decided_in_this_method": false}, "notes_on_the_results": {"notes": ["Part of Tl 6p lies far down, among the s bands, which pull its lower mark down to −14.1 eV, and can pull its centre too, which comes out at −6.36 eV, so neither is given as a value.", "Part of Zr 4d lies far down, among the s bands, which pull its lower mark down to −10.3 eV, and can pull its centre too, which comes out at −3.97 eV, so neither is given as a value.", "Within 1.5 eV of the Fermi level the density of states, per eV and atom and averaged over about 0.1 eV, is highest (0.91) at the upper end of that range. Within 1.5 eV of the Fermi level it is lowest (0.080) at −1.10 eV.", "The remaining notes are on the crystal's structure and ground state.", "The magnetic order is undecided, since the lowest states are too close to rank with confidence."]}, "run_times": {"this_property": ["Our DFT code, r²SCAN single point with density of states (24 atoms, 108 k-points, 595-point k-mesh for the density of states, spin-polarised): 4.8 min on 16 vCPUs (Intel Xeon)."]}}